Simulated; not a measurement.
{"formula": "Ti2Mn2RuIrSi2", "space_group": "P-4m2", "property": "relaxed structure and formation energy", "method": {"name": "r²SCAN", "program": "dft", "known_error": "On magnetic metals in our tests, it missed measured formation enthalpies by 0.08 eV per atom and volumes by 2% on average. Its competing phases and elements may have used any of our builds. Put on one zero, their energies agreed within 0.13 meV per atom in nine of ten, but about one magnetic run in fifty ended in another state."}, "notes": ["A learned potential took the relaxation's first steps, and DFT finished it. No distortion of lower symmetry was looked for, except any that an order of spins or orbitals brings, so the crystal may be unstable against one.", "The values with spin–orbit coupling rest on a further run, with no atom moved and the spins started along c. All the others leave it out.", "The hull is built from a list of measured and predicted phases of these elements, in the same method. Most of those were relaxed by a learned potential and then loosely by DFT, which in a few left the potential's cell as it was.", "In our tests the cohesive energies of 22 transition metals missed by 0.4 eV per atom on average, and a compound carries its elements' errors in proportion.", "The states at the Fermi level are averaged over about 0.1 eV.", "A label such as Mn1 counts that element's sites, in the structure's order.", "Our list of phases has no other structure of this formula, so none was compared.", "r²SCAN can give a metal moments that are too large, or that the real one lacks, and can choose the wrong order."], "values": {"formation_energy_eV_per_atom": -0.677, "energy_above_hull_meV_per_atom": 103, "cohesive_energy_eV_per_atom": 5.5, "band_gap_eV": 0.0, "states_at_fermi_level_per_eV_per_atom": 0.43, "unenhanced_sommerfeld_coefficient_mJ_per_K2_per_mol_of_atoms": 1.01, "density_g_per_cm3": 9.11, "volume_Å3_per_atom": 12.65, "magnetic_order": "ferromagnetic", "kind_of_order_is_decided_in_this_method": true, "net_moment_μB_per_formula_unit": 0.92, "formation_energy_with_spin_orbit_eV_per_atom": -0.674, "band_gap_with_spin_orbit_eV": 0.0, "states_at_fermi_level_with_spin_orbit_per_eV_per_atom": 0.43, "dimensions_of_bonding": 3, "is_polar": false, "nearest_neighbours_Å": {"Mn–Si": 2.53, "Ti–Mn": 2.53, "Ti–Ru": 2.53, "Ir–Si": 2.56}, "neighbours": {"Ti": "4 Mn (2 at 2.53 and 2 at 2.56 Å), 2 Ru at 2.53 Å, 2 Ir at 2.56 Å and 6 Si (1 at 2.88, 4 at 2.94 and 1 at 2.99 Å)", "Mn1": "4 Ti at 2.53 Å, 4 Si at 2.53 Å, 2 Ir at 2.93 Å and 4 Ru at 2.94 Å", "Mn2": "4 Si at 2.56 Å, 4 Ti at 2.56 Å, 2 Ru at 2.93 Å and 4 Ir at 2.94 Å", "Ru": "4 Ti at 2.53 Å, 4 Si at 2.53 Å and 6 Mn (2 at 2.93 and 4 at 2.94 Å)", "Ir": "4 Si at 2.56 Å, 4 Ti at 2.56 Å and 6 Mn (2 at 2.93 and 4 at 2.94 Å)", "Si": "4 Mn (2 at 2.53 and 2 at 2.56 Å), 2 Ru at 2.53 Å, 2 Ir at 2.56 Å and 6 Ti (1 at 2.88, 4 at 2.94 and 1 at 2.99 Å)"}, "lowest_mixture_of_other_formulas": [{"formula": "TiMnSi", "space_group": "P-62m", "share_of_atoms": 0.328, "formation_energy_eV_per_atom": -0.667, "structure_is_by_analogy": true}, {"formula": "Ru2TiSi", "space_group": "Fm-3m", "share_of_atoms": 0.25, "formation_energy_eV_per_atom": -0.968, "structure_is_from": "the Materials Project"}, {"formula": "TiIrSi", "space_group": "Pnma", "share_of_atoms": 0.234, "formation_energy_eV_per_atom": -1.068, "structure_is_from": "the Materials Project"}, {"formula": "Mn3Ir", "space_group": "Pm-3m", "share_of_atoms": 0.188, "formation_energy_eV_per_atom": -0.363, "structure_is_by_analogy": true}], "energy_above_that_mixture_meV_per_atom": 103}, "structure": {"cell": {"a": 4.154, "c": 5.865}, "sites": [["Ti", "2g", 0, 0.5, 0.2452], ["Mn", "1a", 0, 0, 0], ["Mn", "1c", 0.5, 0.5, 0.5], ["Ru", "1b", 0.5, 0.5, 0], ["Ir", "1d", 0, 0, 0.5], ["Si", "2g", 0, 0.5, 0.7546]], "relaxed_in": "r²SCAN", "before_relaxation": {"source": "a calculated one from the Open Quantum Materials Database", "space_group": "P-4m2", "cell": {"a": 4.169, "c": 5.896}, "sites": [["Ti", "2g", 0, 0.5, 0.2446], ["Mn", "1a", 0, 0, 0], ["Mn", "1c", 0.5, 0.5, 0.5], ["Ru", "1b", 0.5, 0.5, 0], ["Ir", "1d", 0, 0, 0.5], ["Si", "2g", 0, 0.5, 0.7532]]}}, "notes_on_the_results": {"notes": ["The formation energy is relative to ω-Ti (lower in r²SCAN than its usual form), antiferromagnetic δ-Mn (lower in r²SCAN than its usual form), hcp Ru, fcc Ir and diamond Si."]}, "run_times": {"relaxation_and_ground_state": ["The learned potential PET-OMat, first guess at the structure, which DFT may not use (8 atoms): 10 s on 4 vCPUs (AMD EPYC).", "r²SCAN single point, 7 runs (8 atoms): from 8 s (490 k-points, light settings) to 28 s (864 k-points, spin-polarised) on 4 vCPUs (AMD EPYC), summing to 2.1 min.", "r²SCAN single point, 13 runs (spin-polarised): from 13 s (16 atoms, 200 k-points, light settings) to 90 s (32 atoms, 216 k-points) on 16 vCPUs, summing to 8.9 min.", "r²SCAN relaxation, 4 runs (spin-polarised): from 14 s (8 atoms, 392 k-points, 5 steps) to 2.9 min (32 atoms, 216 k-points, 5 steps) on 16 vCPUs (AMD EPYC), summing to 4.2 min.", "r²SCAN single point, 4 runs (8 atoms, spin-polarised, light settings): from 61 s (400 k-points) to 4.3 min (490 k-points) on 4 vCPUs (AMD EPYC), summing to 7.5 min.", "r²SCAN single point with band energies (8 atoms, 864 k-points, bands at 207 k-points, spin-polarised): 21 s on 16 vCPUs (AMD EPYC).", "r²SCAN single point with density of states (8 atoms, 245 k-points, 1,960-point k-mesh for the density of states, spin-polarised): 15 s on 16 vCPUs (Intel Xeon).", "r²SCAN+SOC single point with density of states (8 atoms, 245 k-points, 1,960-point k-mesh for the density of states): 46 s on 16 vCPUs (AMD EPYC).", "Together these used 4.5 vCPU-hours."]}}